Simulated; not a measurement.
{"material": "amorphous SiO₂/largely crystalline HfO₂ with an oxide layer of 50% P and 50% U", "family": "dipole layers between amorphous silica and largely crystalline hafnia", "design": {"dopant": "U", "codopant": "P", "share": 50}, "added_cations_1e14_per_cm2": {"P": 3.63, "U": 3.63}, "method": "Learned potentials made this structure. NEP89 quenched the two films, and PET-MAD relaxed them, and then, with every mass set to 25 u, melted the middle of the stack at 5000 K, held it at 3200 K for 4.5 ps, cooled it to 1400 K in 9 ps and then to 100 K, and relaxed it. r²SCAN at 500 eV (PAW, Γ point, dipole correction) then relaxed it for up to 12 steps, towards 0.12 eV/Å. Atoms tagged 0 stayed where the potentials put them, and those tagged 2 moved as one body. The undoped stacks' and crystalline oxides' values were calculated beforehand in the DFT code, with the same PAW files. A threshold shift is the vacuum step of a blank, which is the same stack with a layer of HfO₂, less this stack's. In trials with P alone, no chain of bonds joined the silica to the hafnia in 3 of 16 cells. The shift of such a cell is that of two separate faces with the oxide between them, and not of a bonded gate stack.", "check_against_measurements": "This method missed its check: for six elements, differences between mean shifts were 0.32 V off, where 0.25 was allowed and predicting no change gives 0.44. That supports a large change's direction, and not its size. The other quantities are unchecked. No measured shift was compared for P. No measured shift was compared for U.", "limits": "There is no silicon channel, gate metal or fixed charge, and the layer was put at the interface by hand. The potentials have no explicit long-range electrostatics. PET-MAD's energies favour large dipoles more than r²SCAN's do, so it probably exaggerates differences between layers. The slab's free faces can set its gap. The melt's height is fixed by an assumed volume for each oxide, which the added thickness mostly repeats.", "note": "This is one small glass. Its step scatters from glass to glass by 0.6 to 1.2 V, depending on the layer, so only the mean of many is a prediction. A state's shares are as the DFT code divides it among the atoms, and another division would give other shares.", "zero_of_the_shifts": "The blank only adds HfO₂ to HfO₂, which should shift nothing, yet its vacuum step lies 0.26 ± 0.05 V from that of the stack with no layer, for an unknown cause. So the zero of these shifts is unsure by about that much, and those from the blank were mostly more negative than the measured ones.", "threshold_shift_of_all_cells_V": {"mean": -0.467, "standard_error": 0.073, "cells": 119, "mean_from_the_stack_with_no_layer": -0.19}, "r2SCAN": {"vacuum_step_hafnia_less_silica_eV": -0.915, "slab_gap_eV": 1.717, "highest_filled_state_shares": {"Si": 0.0, "O": 0.94, "Hf": 0.01, "P": 0.03, "U": 0.02}, "lowest_empty_state_shares": {"Si": 0.0, "O": 0.09, "Hf": 0.0, "P": 0.0, "U": 0.91}, "threshold_shift_V": -1.167, "largest_force_left_eV_per_angstrom": 0.619, "dopants": {"P": {"effective_coordination_number": 3.85, "oxygen_bond_angstrom": 1.538, "share_of_its_oxygens_on_Si": 0.2, "share_of_its_oxygens_on_Hf": 0.6}, "U": {"effective_coordination_number": 3.82, "oxygen_bond_angstrom": 1.95, "share_of_its_oxygens_on_Si": 0.27, "share_of_its_oxygens_on_Hf": 0.2}}, "Si_O_Si_bridges": 44, "oxygens_on_one_Si": 8, "O_O_bonds": 0}, "structure_from_the_learned_potentials": {"cell_angstrom": [10.5, 10.5, 30.0], "elements": "Si Si Si O O Si O Si O O O O O Si O Si O Si O O O Si O O Si O O O O O Si Si Si O Si Si O Si O O O O Si O Si O O O O O Si Si O O O Si Si O O O Si O O Si O O O O O O O O Hf O O O Hf O O O O O O O O O O O Hf Hf O O O O Hf O Hf Hf Hf Hf Hf O O O O Hf O Hf O Hf Hf O O O O Hf O O Hf O Hf Hf Hf O O Hf Hf O Hf Hf O O O O Hf O O O O O O O O O O P O P O O O U U O U O O O U O O O O O O O O O O O O P O P", "tags": "100000100111101010100010000011111100110000011010001111111110111101101000122212212212222111111221112121211212122211211122211221112212212111221221111111111111111111111111111111", "positions_angstrom": [[4.91, 7.674, 10.969], [4.351, 6.326, 8.644], [2.448, 8.462, 7.795], [2.838, 4.144, 5.955], [7.627, 9.33, 5.097], [5.653, 1.527, 7.544], [5.048, 0.851, 8.894], [7.677, 0.293, 5.791], [6.146, 0.677, 6.225], [3.882, 4.541, 12.752], [1.54, 6.955, 13.187], [4.265, 6.312, 10.276], [5.102, 9.839, 12.708], [7.079, 5.138, 5.897], [7.841, 9.639, 11.816], [1.261, 4.443, 6.204], [1.914, 4.692, 10.22], [0.442, 7.311, 6.145], [3.303, 10.46, 10.876], [1.574, 8.473, 6.411], [0.241, 3.421, 5.403], [9.214, 2.897, 5.72], [9.04, 5.248, 12.043], [8.537, 1.519, 5.061], [8.112, 7.9, 5.727], [5.745, 7.101, 8.485], [7.882, 7.853, 7.348], [10.353, 6.924, 7.596], [0.77, 2.386, 9.875], [10.304, 0.313, 11.364], [10.487, 7.718, 9.116], [9.404, 9.463, 11.369], [9.218, 5.623, 10.491], [10.209, 8.622, 12.52], [7.291, 6.694, 8.337], [4.309, 4.074, 6.633], [1.816, 10.285, 16.642], [6.589, 9.012, 12.715], [3.362, 9.729, 8.143], [4.557, 2.524, 6.946], [8.149, 4.062, 5.336], [8.451, 0.153, 7.209], [8.473, 1.536, 8.078], [9.489, 8.816, 9.833], [4.156, 10.172, 9.497], [7.405, 5.312, 7.489], [1.445, 8.395, 9.064], [3.285, 7.091, 7.709], [7.002, 2.208, 8.147], [9.685, 7.836, 5.293], [3.538, 9.579, 12.263], [10.006, 1.752, 10.716], [7.977, 6.401, 9.774], [6.209, 7.619, 11.883], [9.506, 2.67, 11.968], [9.805, 4.016, 12.822], [1.007, 8.465, 13.471], [8.888, 1.374, 9.61], [0.523, 8.431, 15.058], [4.376, 4.826, 8.068], [9.832, 4.69, 15.786], [7.055, 8.76, 14.201], [0.016, 6.6, 10.299], [0.754, 3.936, 9.347], [0.984, 4.418, 7.824], [5.078, 8.919, 9.952], [3.572, 7.969, 11.858], [9.368, 2.627, 7.318], [7.276, 1.331, 17.438], [7.318, 6.586, 5.163], [1.026, 5.926, 5.567], [5.529, 4.662, 5.708], [1.293, 9.962, 20.849], [3.833, 6.429, 23.117], [6.32, 1.182, 24.876], [3.833, 9.928, 23.119], [6.663, 2.981, 20.766], [6.362, 6.429, 22.919], [1.115, 6.425, 22.94], [5.242, 4.728, 21.009], [6.319, 4.68, 24.873], [3.52, 1.175, 24.937], [5.242, 1.283, 21.331], [8.76, 8.177, 24.939], [1.074, 4.675, 24.896], [6.32, 8.185, 24.869], [9.089, 2.922, 23.125], [4.386, 3.102, 15.874], [6.669, 9.88, 20.811], [3.954, 8.246, 19.562], [5.672, 7.07, 18.993], [0.032, 4.593, 21.194], [7.834, 4.764, 20.953], [6.362, 9.936, 22.915], [2.372, 6.426, 24.52], [5.229, 8.066, 21.287], [1.41, 6.317, 20.769], [9.404, 4.527, 19.28], [10.207, 1.174, 23.42], [9.153, 1.177, 19.645], [7.613, 9.927, 24.504], [2.418, 8.242, 20.93], [1.116, 9.927, 22.939], [2.486, 1.138, 21.133], [2.54, 4.594, 21.016], [2.371, 2.924, 24.519], [9.416, 3.969, 14.399], [10.204, 4.673, 23.422], [7.79, 6.135, 18.785], [7.612, 6.426, 24.506], [2.371, 9.926, 24.52], [9.089, 9.924, 23.123], [10.418, 8.35, 21.289], [9.664, 8.204, 17.181], [6.364, 2.925, 22.917], [1.361, 2.902, 20.794], [8.009, 9.934, 19.197], [7.805, 8.072, 20.868], [7.612, 2.923, 24.506], [3.52, 8.176, 24.936], [4.951, 4.678, 23.4], [3.88, 4.508, 19.361], [6.677, 6.398, 20.851], [1.117, 2.92, 22.937], [3.835, 2.927, 23.121], [9.349, 8.338, 19.51], [3.996, 1.188, 19.727], [3.09, 6.404, 19.465], [4.95, 8.18, 23.398], [4.952, 1.178, 23.4], [5.168, 9.956, 19.559], [1.076, 8.177, 24.897], [8.758, 4.673, 24.937], [0.004, 2.71, 19.3], [10.205, 8.176, 23.422], [10.244, 6.536, 19.545], [10.411, 1.144, 21.305], [10.49, 10.011, 19.301], [1.076, 1.178, 24.897], [8.762, 1.172, 24.938], [8.066, 2.932, 19.312], [9.09, 6.426, 23.127], [3.519, 4.678, 24.935], [6.62, 6.61, 16.544], [9.688, 4.319, 9.67], [6.459, 6.164, 17.958], [9.178, 4.383, 17.183], [1.68, 5.234, 17.186], [4.027, 0.739, 17.548], [3.16, 5.042, 17.238], [5.317, 2.697, 19.189], [7.581, 9.866, 16.037], [2.457, 5.488, 12.091], [1.055, 4.857, 18.499], [5.463, 5.194, 14.941], [0.914, 4.269, 12.75], [9.759, 6.342, 15.467], [2.8, 2.823, 19.262], [5.771, 2.217, 16.718], [9.02, 0.109, 15.307], [2.208, 9.574, 13.22], [7.722, 1.161, 21.073], [3.654, 8.674, 17.52], [6.269, 9.193, 17.001], [6.169, 0.858, 15.278], [0.997, 4.511, 15.984], [6.596, 5.4, 13.523], [2.638, 10.08, 19.127], [1.295, 6.815, 16.867], [5.681, 4.843, 18.044], [6.771, 3.866, 15.604], [0.032, 7.483, 16.177], [4.07, 6.379, 14.774], [2.977, 10.058, 17.496]]}, "structure_after_r2SCAN": {"cell_angstrom": [10.5, 10.5, 30.0], "elements": "Si Si Si O O Si O Si O O O O O Si O Si O Si O O O Si O O Si O O O O O Si Si Si O Si Si O Si O O O O Si O Si O O O O O Si Si O O O Si Si O O O Si O O Si O O O O O O O O Hf O O O Hf O O O O O O O O O O O Hf Hf O O O O Hf O Hf Hf Hf Hf Hf O O O O Hf O Hf O Hf Hf O O O O Hf O O Hf O Hf Hf Hf O O Hf Hf O Hf Hf O O O O Hf O O O O O O O O O O P O P O O O U U O U O O O U O O O O O O O O O O O O P O P", "tags": "100000100111101010100010000011111100110000011010001111111110111101101000122212212212222111111221112121211212122211211122211221112212212111221221111111111111111111111111111111", "positions_angstrom": [[4.944, 7.689, 10.938], [4.351, 6.326, 8.644], [2.448, 8.462, 7.795], [2.838, 4.144, 5.955], [7.627, 9.33, 5.097], [5.653, 1.527, 7.544], [5.054, 0.863, 8.89], [7.677, 0.293, 5.791], [6.146, 0.677, 6.225], [3.758, 4.034, 12.415], [1.377, 7.003, 12.701], [4.295, 6.319, 10.28], [5.097, 9.942, 12.623], [7.079, 5.138, 5.897], [7.785, 9.83, 11.582], [1.261, 4.443, 6.204], [1.869, 4.811, 10.273], [0.442, 7.311, 6.145], [3.276, 10.485, 10.815], [1.574, 8.473, 6.411], [0.241, 3.421, 5.403], [9.214, 2.897, 5.72], [8.965, 5.224, 12.004], [8.537, 1.519, 5.061], [8.112, 7.9, 5.727], [5.745, 7.101, 8.485], [7.882, 7.853, 7.348], [10.353, 6.924, 7.596], [0.82, 2.437, 9.837], [10.384, 0.31, 11.235], [10.471, 7.741, 9.082], [9.35, 9.56, 11.185], [9.19, 5.642, 10.47], [10.041, 8.677, 12.366], [7.291, 6.694, 8.337], [4.309, 4.074, 6.633], [1.786, 10.403, 16.143], [6.602, 9.164, 12.533], [3.362, 9.729, 8.143], [4.557, 2.524, 6.946], [8.149, 4.062, 5.336], [8.451, 0.153, 7.209], [8.473, 1.536, 8.078], [9.449, 8.882, 9.674], [4.154, 10.189, 9.473], [7.405, 5.312, 7.489], [1.446, 8.39, 9.062], [3.285, 7.091, 7.709], [7.002, 2.208, 8.147], [9.685, 7.836, 5.293], [3.532, 9.612, 12.191], [10.071, 1.77, 10.65], [7.921, 6.388, 9.78], [6.284, 7.714, 11.793], [9.52, 2.646, 11.893], [9.775, 3.995, 12.738], [0.916, 8.486, 13.173], [8.913, 1.385, 9.591], [0.479, 8.396, 14.764], [4.376, 4.826, 8.068], [9.68, 4.708, 15.568], [7.15, 8.946, 13.994], [-0.075, 6.665, 10.274], [0.786, 4.008, 9.37], [0.984, 4.418, 7.824], [5.066, 8.934, 9.914], [3.656, 7.997, 11.88], [9.368, 2.627, 7.318], [7.6, 1.322, 17.196], [7.318, 6.586, 5.163], [1.026, 5.926, 5.567], [5.529, 4.662, 5.708], [0.998, 10.089, 20.471], [3.566, 6.536, 22.761], [6.053, 1.29, 24.52], [3.566, 10.036, 22.763], [6.416, 3.083, 20.444], [6.096, 6.537, 22.563], [0.848, 6.532, 22.584], [4.978, 4.784, 20.668], [6.052, 4.788, 24.517], [3.254, 1.283, 24.581], [4.96, 1.426, 20.978], [8.493, 8.284, 24.583], [0.808, 4.783, 24.54], [6.053, 8.293, 24.513], [8.822, 3.03, 22.769], [4.321, 3.176, 15.753], [6.435, 9.954, 20.489], [3.7, 8.372, 19.214], [5.353, 7.124, 18.64], [-0.221, 4.71, 20.856], [7.58, 4.907, 20.603], [6.095, 10.044, 22.559], [2.105, 6.534, 24.164], [4.962, 8.161, 20.926], [1.149, 6.443, 20.438], [9.146, 4.644, 19.012], [9.94, 1.281, 23.064], [8.841, 1.294, 19.207], [7.346, 10.035, 24.148], [2.153, 8.393, 20.562], [0.85, 10.035, 22.583], [2.216, 1.221, 20.756], [2.277, 4.724, 20.71], [2.104, 3.032, 24.163], [9.244, 3.892, 14.268], [9.937, 4.781, 23.066], [7.528, 6.32, 18.358], [7.346, 6.534, 24.15], [2.105, 10.034, 24.164], [8.822, 10.032, 22.767], [10.157, 8.442, 20.926], [9.504, 8.281, 16.792], [6.097, 3.033, 22.561], [1.114, 3.006, 20.451], [7.766, 9.975, 18.948], [7.552, 8.125, 20.563], [7.345, 3.031, 24.15], [3.253, 8.284, 24.58], [4.684, 4.786, 23.044], [3.6, 4.685, 19.064], [6.397, 6.509, 20.506], [0.85, 3.028, 22.581], [3.568, 3.035, 22.765], [9.086, 8.41, 19.188], [3.738, 1.259, 19.377], [2.813, 6.541, 19.143], [4.683, 8.288, 23.042], [4.685, 1.286, 23.044], [4.945, 10.046, 19.235], [0.809, 8.285, 24.541], [8.492, 4.781, 24.581], [-0.259, 2.83, 18.972], [9.938, 8.284, 23.066], [10.017, 6.623, 19.162], [10.137, 1.243, 20.929], [10.227, 10.095, 18.896], [0.809, 1.285, 24.541], [8.495, 1.28, 24.582], [7.782, 3.093, 18.972], [8.823, 6.533, 22.771], [3.252, 4.785, 24.579], [6.084, 6.567, 16.161], [9.702, 4.35, 9.655], [6.156, 6.226, 17.62], [8.999, 4.505, 16.957], [1.535, 5.31, 16.918], [3.938, 0.824, 17.198], [3.028, 5.182, 16.9], [5.206, 2.622, 18.771], [7.795, 9.955, 15.779], [2.563, 5.408, 12.249], [0.984, 4.927, 18.26], [5.061, 4.899, 14.788], [0.858, 4.301, 12.789], [9.627, 6.346, 15.162], [2.638, 2.947, 18.968], [5.856, 2.203, 16.664], [9.082, 0.289, 14.899], [2.139, 9.576, 13.05], [7.453, 1.277, 20.682], [3.543, 8.776, 17.14], [6.509, 9.186, 16.713], [6.131, 1.028, 15.2], [0.842, 4.538, 15.766], [5.967, 5.524, 13.366], [2.411, 10.188, 18.692], [1.115, 6.862, 16.619], [5.495, 4.849, 17.85], [6.614, 3.84, 15.438], [-0.108, 7.497, 15.853], [3.352, 5.886, 14.098], [2.872, 10.157, 17.083]]}, "run_times": ["melt and quench of 2 cells with the learned potential PET-MAD, 64 runs (174 atoms): 2,369 to 5,615 s each on 4 vCPUs (AMD EPYC, Intel Xeon).", "r²SCAN relaxation, 128 runs (174 atoms): 483 to 8,116 s each on 16 vCPUs (AMD EPYC, Intel Xeon).", "HSE06 single point, 4 runs (174 atoms): 619 to 844 s each on 16 vCPUs (AMD EPYC)."]}